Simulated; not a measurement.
{"formula": "LiSbP2O7", "space_group": "P2_1", "property": "relaxed structure and formation energy", "method": {"name": "r²SCAN", "program": "dft", "known_error": "On oxides and halides in our tests, it missed measured formation enthalpies by 0.07 eV per atom and volumes by 1% on average. Its competing phases and elements may have used any of our builds. Put on one zero, their energies agreed within 0.13 meV per atom in nine of ten, but about one magnetic run in fifty ended in another state."}, "notes": ["A learned potential took the relaxation's first steps, and DFT finished it. No distortion of lower symmetry was looked for, except any that an order of spins or orbitals brings, so the crystal may be unstable against one.", "The values with spin–orbit coupling rest on a further run, with no atom moved. All the others leave it out.", "The hull is built from a list of measured and predicted phases of these elements, in the same method. Most of those were relaxed by a learned potential and then loosely by DFT, which in a few left the potential's cell as it was.", "A label such as P1 counts that element's sites, in the structure's order.", "The formation energy is relative to bcc Li, rhombohedral Sb, black P (measured enthalpies usually start from red P or else from white P, which lies higher) and O₂ molecules.", "The relaxed crystal is itself among the listed phases, one from the Materials Project.", "The gap in r²SCAN is typically 20 to 30% too narrow, by our tests."], "values": {"formation_energy_eV_per_atom": -2.185, "energy_above_hull_meV_per_atom": 37, "cohesive_energy_eV_per_atom": 4.98, "band_gap_eV": 4.73, "gap_is_direct": false, "least_direct_gap_eV": 4.92, "density_g_per_cm3": 3.22, "volume_Å3_per_atom": 14.17, "magnetic_order": "none", "formation_energy_with_spin_orbit_eV_per_atom": -2.18, "band_gap_with_spin_orbit_eV": 4.63, "least_direct_gap_with_spin_orbit_eV": 4.77, "dimensions_of_bonding": 3, "is_polar": true, "nearest_neighbours_Å": {"P–O": 1.49, "Li–O": 1.86, "Sb–O": 2.03}, "neighbours": {"Li": "4 O (3 at 1.86 to 1.96 and 1 at 2.25 Å) [LiO₄, with angles of 90 to 132°]", "Sb": "6 O (3 at 2.03 to 2.14 and 3 at 2.41 to 2.74 Å) [1 more O at 3.19 Å]", "P1 and P2": "4 O at 1.49 to 1.61 Å", "O1 and O5": "1 P at 1.53 to 1.55 Å and 1 Sb at 2.03 to 2.14 Å (P–O–Sb 123 to 131°)", "O2 and O4": "1 P at 1.49 to 1.50 Å, 1 Li at 1.86 to 1.87 Å and 1 Sb at 2.62 to 2.74 Å", "O3": "1 P at 1.57 Å, 1 Sb at 2.08 Å and 1 Li at 2.25 Å", "O6": "1 P at 1.51 Å, 1 Li at 1.96 Å and 1 Sb at 2.41 Å", "O7": "2 P at 1.61 Å (134° apart)"}, "shortest_distances_of_other_pairs_Å": {"Li–Sb": 3.13}, "lowest_mixture_of_other_formulas": [{"formula": "SbPO4", "space_group": "P2_1/m", "share_of_atoms": 0.545, "formation_energy_eV_per_atom": -2.025, "structure_is_from": "the Materials Project"}, {"formula": "LiPO3", "space_group": "P2/c", "share_of_atoms": 0.455, "formation_energy_eV_per_atom": -2.458}], "energy_above_that_mixture_meV_per_atom": 37}, "structure": {"cell": {"a": 4.81, "b": 8.889, "c": 7.531, "beta": 104.48}, "sites": [["Li", "2a", 0.2049, 0, 0.1537], ["Sb", "2a", 0.1926, 0.3475, 0.2213], ["P", "2a", 0.2253, 0.0328, 0.5811], ["P", "2a", 0.4177, 0.668, 0.0793], ["O", "2a", 0.0735, 0.522, 0.3839], ["O", "2a", 0.2246, 0.0729, 0.3894], ["O", "2a", 0.2291, 0.5222, 0.0457], ["O", "2a", 0.24, 0.8081, 0.065], ["O", "2a", 0.3884, 0.885, 0.6505], ["O", "2a", 0.3804, 0.1643, 0.0461], ["O", "2a", 0.3964, 0.1632, 0.7114]], "relaxed_in": "r²SCAN", "before_relaxation": {"source": "a calculated one from the Materials Project", "space_group": "P2_1", "cell": {"a": 4.963, "b": 9.002, "c": 7.548, "beta": 106.07}, "sites": [["Li", "2a", 0.2035, 0, 0.1539], ["Sb", "2a", 0.1997, 0.3493, 0.2228], ["P", "2a", 0.2197, 0.0384, 0.5797], ["P", "2a", 0.4161, 0.6681, 0.0712], ["O", "2a", 0.0664, 0.5215, 0.3804], ["O", "2a", 0.1981, 0.0884, 0.3858], ["O", "2a", 0.2273, 0.5245, 0.0404], ["O", "2a", 0.2431, 0.8088, 0.0539], ["O", "2a", 0.3883, 0.8911, 0.6337], ["O", "2a", 0.3899, 0.1621, 0.0542], ["O", "2a", 0.3945, 0.166, 0.7154]]}}, "notes_on_the_results": {"notes": ["Through its 4 O, Li shares edges with 2 Sb, and corners with 4 P. Through its 6 O, Sb shares edges with 2 Li, and corners with 6 P. Through its 4 O, P1 shares corners with 1 Li, 3 Sb and 1 P (P–O–P 134°). Through its 4 O, P2 shares corners with 3 Li, 3 Sb and 1 P (P–O–P 134°).", "Another structure of this formula, one from the Materials Project in space group P2_1/c, lies 9 meV per atom below the crystal. That structure has a formation energy of −2.194 eV per atom and 12.6 Å³ per atom, and is listed with 44 atoms in its primitive cell. On its own mesh of k-points, that structure's gap is 4.4 eV in r²SCAN.", "No moments survive from a start with parallel spins.", "The band gap is indirect, from Γ to the zone-boundary point k = (0.5, 0, −0.5). The least direct gap lies at a point near k = (0.19, 0, −0.43). Here k is in the reciprocal axes of the conventional cell."]}, "run_times": {"relaxation_and_ground_state": ["The learned potential PET-MAD, first guess at the structure, which DFT may not use (22 atoms): 15 s on 4 vCPUs (AMD EPYC).", "r²SCAN single point, 2 runs (22 atoms): 16 s (24 k-points) and 59 s (36 k-points, spin-polarised) on 4 vCPUs (Intel Xeon).", "r²SCAN single point (22 atoms, 144 k-points): 19 s on 16 vCPUs (Intel Xeon).", "r²SCAN relaxation (22 atoms, 36 k-points, 9 steps): 28 s on 16 vCPUs (Intel Xeon).", "r²SCAN single point with band energies, 2 runs (22 atoms, 36 k-points): 10 s (bands at 31 k-points) and 25 s (bands at 86 k-points) on 16 vCPUs (Intel Xeon).", "r²SCAN single point with band energies (22 atoms, 36 k-points, bands at 10 k-points): 25 s on 4 vCPUs (Intel Xeon).", "r²SCAN+SOC single point with band energies (22 atoms, 24 k-points, bands at 15 k-points): 30 s on 16 vCPUs (Intel Xeon).", "Together these used 38 vCPU-minutes."]}}